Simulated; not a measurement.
{"material": "P6₄22 TaSi₂(0001) on Pm-3m VTc(111)", "family": "joints between two conductors", "design": {"substrate": "VTc", "film": "TaSi2", "fit": 1}, "method": "One abrupt interface between two stoichiometric slabs in vacuum, at 0 K, with the film strained to the substrate. Indices are on the axes of each space group's standard setting. Each crystal was relaxed beforehand in r²SCAN+rVV10 in VASP. The learned potential PET-MAD ranked its faces and endings, and with D3 chose the arrangement, and but for magnetic metals and some other magnets set the film's thinning and inner displacements and each slab's far face, which DFT holds as they are. r²SCAN+rVV10 in our DFT code (PAW, 480 eV, dipole correction) relaxed up to 6 Å on each side of the interface, and the same atoms of each slab alone, for up to three pairs of endings. The values are those of the pair with the highest work of separation less the cost of its two cuts, which is the potential's less what the bare slabs gain in DFT.", "check_against_measurements": {"summary": "The works were compared with published values for 30 pairs. The 6 pairs of solid elements, whose values rest on estimated surface energies, were 0.27 J/m² off (root mean square), but the 24 of a metal on a carbide, nitride or boride, mostly measured as liquid drops and then raised by 28% (the median by which the solid metals' calculated surface energies exceed their liquids' measured surface tensions), were 1.3 J/m² too high on average, and their differences hardly beat predicting none (1.15 against 1.26 J/m²). The work functions of 41 faces, nearly all of elements, were 0.31 eV off, and 0.11 eV too low on average. Works between other compounds, and the distance, are unchecked. About a fifth of the library was added after this comparison: most of its magnets, ordered alloys and semimetals, every crystal of over 24 atoms, and those with Pr, Nd or a noble gas.", "properties": {"work of separation": {"bar": "missed, with an error in a change of 1.18 J/m², against a bar of 0.45 and 1.44 for predicting no change", "least_change_taken_as_resolved": "1.45 J/m²"}, "contact potential": {"bar": "missed, with an error in a change of 0.41 eV, against a bar of 0.30 and 0.82 for predicting no change", "least_change_taken_as_resolved": "0.45 eV"}}}, "warnings": ["Nothing tests how far the two crystals would react in time, or whether this interface could be grown. Other faces, endings or oxygen contents can give very different values."], "substrate": {"formula": "VTc", "space_group": "Pm-3m", "lattice_lengths_A": [3.003, 3.003, 3.003], "face": "(111)", "cells_in_the_ending": 1, "outer_planes_before_relaxing": "Tc, V at 0.9 Å, Tc at 1.7 Å, V at 2.6 Å", "on_the_relaxed_bare_face": "each element's outermost atom lies at a depth of 0.0 Å for Tc and 0.7 Å for V", "bare_work_function_eV": 4.17}, "film": {"formula": "TaSi2", "space_group": "P6_422", "lattice_lengths_A": [4.767, 4.767, 6.553], "face": "(0001)", "cells_in_the_ending": 1, "outer_planes_before_relaxing": "TaSi₂, TaSi₂ at 2.2 Å", "on_the_relaxed_bare_face": "each element's outermost atom lies at a depth of 0.0 Å for Si and 0.2 Å for Ta", "note": "The lattice lengths are the unstrained crystal's, and the bare levels the strained film's.", "bare_work_function_eV": 4.4}, "fit": "3 cells of TaSi₂(0001) on 4 of VTc(111), with [01-10] along [10-1], in 62.5 Å² and 110 atoms; the film is strained by +2.9% and +2.9% in the plane and −0.9% along its normal", "values": {"work_of_separation_J_per_m2": 4.94, "shortest_distance_across_A": 2.35, "contact_potential_eV": 0.23}, "standard_errors": {}, "definitions": {"work_of_separation_J_per_m2": "The energy to part the interface into two relaxed slabs, with the film still strained.", "shortest_distance_across_A": "The shortest distance between an atom of the substrate and one of the film.", "contact_potential_eV": "The film's work function less the substrate's, on the bare faces that join."}, "search": ["the learned potential PET-MAD, with D3's dispersion, relaxed 32 placings of 2 pairs of endings, and has a work of separation of 4.95 J/m² for this one", "VTc ends, before relaxing and in one cell of its face, in Tc, V at 0.9 Å, Tc at 1.7 Å, V at 2.6 Å", "TaSi₂ ends, before relaxing and in one cell of its face, in TaSi₂, TaSi₂ at 2.2 Å", "TaSi₂ is chiral, and the search may have laid it in either hand"], "other_endings": ["in the same DFT with VTc ending in V, Tc at 0.9 Å, V at 1.7 Å, Tc at 2.6 Å, which ranks 0.40 J/m² behind: contact potential +0.40 eV and work of separation 4.52 J/m², with a bare work function of 4.00 eV for VTc and Si–V nearest across (its joined cell's furthest atom, of V, moved 0.38 Å)"], "bonding": "shortest distance across 2.35 Å (Si–Tc, the film's atom first); contacts within 1.17 times their covalent radii and 0.7 Å of both atoms' shortest: Si–Tc 9.6 per nm² at 2.35–2.37 Å, Ta–Tc 11.2 per nm² at 2.41–3.07 Å, Ta–V 6.4 per nm² at 2.70–3.30 Å, Si–V 9.6 per nm² at 2.78–2.89 Å", "structure": {"cell_A": [[8.494, 0.0, 0.0], [-4.247, 7.356, 0.0], [0.0, 0.0, 38.4]], "symbols": "V Tc V Tc V Tc V Tc V Tc V Tc V Tc V Tc V Tc V Tc V Tc V Tc V Tc V Tc V Tc V Tc V Tc V Tc V Tc V Tc V Tc V Tc V Tc V Tc V Tc V Tc V Tc V Tc Ta Si Si Ta Si Si Ta Si Si Ta Si Si Ta Si Si Ta Si Si Ta Si Si Ta Si Si Ta Si Si Ta Si Si Ta Si Si Ta Si Si Ta Si Si Ta Si Si Ta Si Si Ta Si Si Ta Si Si Ta Si Si", "substrate_atoms": 56, "positions_from_the_learned_potential_A": [[0.0, 2.45, 7.47], [2.12, 1.23, 8.2], [-4.25, 7.36, 8.9], [-0.0, 2.45, 9.83], [2.12, 1.23, 10.72], [4.25, 7.36, 11.54], [0.0, 2.45, 12.41], [2.12, 1.23, 13.26], [0.0, 0.0, 14.15], [-0.02, 2.46, 15.0], [2.12, 1.23, 15.79], [0.0, 0.01, 16.69], [-0.02, 2.44, 17.68], [2.19, 1.25, 18.07], [-2.12, 6.13, 7.47], [-0.0, 4.9, 8.2], [-2.12, 3.68, 8.9], [-2.12, 6.13, 9.83], [-0.0, 4.9, 10.72], [6.37, 3.68, 11.54], [-2.12, 6.13, 12.41], [-0.0, 4.9, 13.26], [-2.12, 3.68, 14.14], [-2.13, 6.11, 15.0], [-0.02, 4.89, 15.84], [6.37, 3.68, 16.77], [-2.15, 6.11, 17.67], [0.03, 4.92, 18.27], [4.25, 2.45, 7.47], [6.37, 1.23, 8.2], [0.0, 7.36, 8.9], [4.25, 2.45, 9.83], [6.37, 1.23, 10.72], [-0.0, 7.36, 11.54], [4.25, 2.45, 12.41], [6.37, 1.23, 13.26], [-0.0, 7.35, 14.15], [4.27, 2.46, 14.98], [6.38, 1.24, 15.81], [0.01, 7.35, 16.65], [4.28, 2.47, 17.58], [6.33, 1.18, 18.32], [2.13, 6.13, 7.47], [4.25, 4.9, 8.2], [2.13, 3.68, 8.9], [2.12, 6.13, 9.83], [4.25, 4.9, 10.72], [2.12, 3.68, 11.54], [2.12, 6.13, 12.41], [4.25, 4.9, 13.26], [2.12, 3.68, 14.15], [2.13, 6.13, 14.94], [4.26, 4.91, 15.81], [2.12, 3.69, 16.65], [2.13, 6.14, 17.45], [4.17, 4.9, 18.3], [-0.07, 7.32, 30.81], [1.41, 4.9, 30.93], [2.68, 2.38, 30.93], [4.17, 2.41, 28.76], [-1.53, 7.26, 28.76], [5.63, 0.02, 28.76], [2.05, 1.18, 26.61], [-0.84, 6.09, 26.61], [4.94, 1.18, 26.61], [-0.06, 7.31, 24.46], [1.4, 4.83, 24.45], [2.76, 2.45, 24.49], [4.16, 2.41, 22.31], [-1.53, 7.14, 22.41], [5.61, 0.04, 22.27], [2.03, 1.18, 20.46], [-0.79, 6.23, 20.14], [4.69, 1.09, 20.06], [-0.07, 2.41, 30.81], [-2.83, 7.35, 30.93], [-1.56, 4.83, 30.93], [-0.08, 4.86, 28.76], [6.97, 2.35, 28.76], [1.38, 2.47, 28.76], [6.29, 3.63, 26.61], [7.65, 1.18, 26.61], [0.69, 3.63, 26.61], [-0.11, 2.42, 24.46], [-2.91, 7.26, 24.49], [-1.54, 4.91, 24.46], [-0.07, 4.87, 22.34], [6.96, 2.41, 22.21], [1.37, 2.57, 22.42], [6.33, 3.66, 19.86], [-0.66, 1.26, 20.14], [0.74, 3.56, 20.14], [4.17, 4.86, 30.81], [5.66, 2.45, 30.93], [2.68, 7.29, 30.93], [4.17, 7.31, 28.76], [2.72, 4.8, 28.76], [5.63, 4.92, 28.76], [2.05, 6.09, 26.61], [3.4, 3.64, 26.61], [4.94, 6.09, 26.61], [4.18, 4.86, 24.44], [5.63, 2.35, 24.45], [6.96, 0.03, 24.45], [4.17, 7.31, 22.31], [2.75, 4.82, 22.28], [5.62, 4.84, 22.21], [2.02, 6.08, 20.14], [3.3, 3.54, 20.05], [-3.52, 6.13, 20.14]], "relaxed_positions_A": [[0.0, 2.45, 7.47], [2.12, 1.23, 8.2], [-4.25, 7.36, 8.9], [-0.0, 2.45, 9.83], [2.12, 1.23, 10.72], [4.25, 7.36, 11.54], [0.0, 2.45, 12.41], [2.11, 1.23, 13.29], [-0.01, 0.0, 14.16], [-0.04, 2.47, 15.02], [2.09, 1.23, 15.82], [-0.05, 0.02, 16.69], [-0.06, 2.46, 17.66], [2.09, 1.26, 18.1], [-2.12, 6.13, 7.47], [-0.0, 4.9, 8.2], [-2.12, 3.68, 8.9], [-2.12, 6.13, 9.83], [-0.0, 4.9, 10.72], [6.37, 3.68, 11.54], [-2.12, 6.13, 12.41], [-0.02, 4.91, 13.3], [-2.13, 3.68, 14.16], [-2.15, 6.12, 15.02], [-0.04, 4.9, 15.9], [6.34, 3.7, 16.78], [-2.16, 6.13, 17.68], [-0.08, 4.89, 18.52], [4.25, 2.45, 7.47], [6.37, 1.23, 8.2], [0.0, 7.36, 8.9], [4.25, 2.45, 9.83], [6.37, 1.23, 10.72], [-0.0, 7.36, 11.54], [4.25, 2.45, 12.41], [6.36, 1.23, 13.29], [-0.02, 7.35, 14.16], [4.24, 2.47, 15.01], [6.35, 1.24, 15.86], [-0.03, 7.36, 16.71], [4.23, 2.47, 17.64], [6.35, 1.24, 18.4], [2.13, 6.13, 7.47], [4.25, 4.9, 8.2], [2.13, 3.68, 8.9], [2.12, 6.13, 9.83], [4.25, 4.9, 10.72], [2.12, 3.68, 11.54], [2.12, 6.13, 12.41], [4.23, 4.91, 13.3], [2.11, 3.68, 14.17], [2.1, 6.14, 14.99], [4.23, 4.91, 15.86], [2.08, 3.71, 16.7], [2.08, 6.14, 17.52], [4.21, 4.93, 18.35], [0.01, 7.38, 30.89], [1.49, 4.97, 31.0], [2.76, 2.45, 31.01], [4.25, 2.48, 28.84], [-1.44, 7.32, 28.83], [5.71, 0.08, 28.83], [2.13, 1.25, 26.69], [-0.76, 6.15, 26.68], [5.02, 1.25, 26.68], [0.02, 7.38, 24.52], [1.47, 4.88, 24.49], [2.81, 2.54, 24.55], [4.26, 2.5, 22.39], [-1.48, 7.18, 22.46], [5.69, 0.11, 22.33], [2.14, 1.25, 20.51], [-0.7, 6.48, 20.15], [4.78, 1.21, 20.17], [0.01, 2.48, 30.89], [-2.75, 7.42, 31.0], [-1.48, 4.9, 31.01], [0.01, 4.93, 28.84], [7.05, 2.42, 28.83], [1.46, 2.53, 28.83], [6.38, 3.7, 26.69], [7.73, 1.25, 26.68], [0.77, 3.7, 26.68], [-0.01, 2.47, 24.51], [-2.8, 7.3, 24.54], [-1.45, 4.98, 24.48], [0.01, 4.93, 22.31], [7.06, 2.48, 22.23], [1.47, 2.64, 22.46], [6.28, 3.67, 19.84], [-0.53, 1.25, 20.14], [1.01, 3.55, 20.11], [4.26, 4.93, 30.89], [5.74, 2.52, 31.0], [2.76, 7.35, 31.01], [4.25, 7.38, 28.84], [2.8, 4.87, 28.83], [5.71, 4.98, 28.83], [2.13, 6.15, 26.69], [3.49, 3.7, 26.68], [5.02, 6.15, 26.68], [4.27, 4.92, 24.49], [5.74, 2.41, 24.5], [7.02, 0.1, 24.51], [4.24, 7.36, 22.38], [2.82, 4.87, 22.34], [5.72, 4.93, 22.23], [2.15, 6.17, 20.22], [3.42, 3.62, 20.16], [-3.49, 6.27, 20.13]], "largest_force_eV_per_A": 0.063}, "run_times": ["structure search with the learned potential PET-MAD and D3 (110 atoms): 213 s on 16 vCPUs (AMD EPYC).", "r²SCAN+rVV10 relaxation of a slab in our DFT code, 5 runs (54 to 110 atoms): 39 to 286 s each on 16 vCPUs (AMD EPYC, Intel Xeon).", "r²SCAN+rVV10 single point of a slab in our DFT code, 5 runs (54 to 110 atoms): 15 to 192 s each on 16 vCPUs (AMD EPYC)."]}